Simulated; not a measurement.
{"formula": "HfBe2", "space_group": "P6/mmm", "property": "orbital make-up of the electronic states", "method": {"name": "r²SCAN, with Löwdin's projections of the states", "program": "our DFT code", "known_error": "In our tests on 61 crystals, our DFT code and VASP agreed within 0.05 eV on a centre and 1 point on a share nine times in ten, but another choice of orbitals often changes a share by 10 to 60% of itself, and typically moves a centre by 0.1 eV, or by 0.3 for an early metal's d and 0.7 for a metal's p."}, "notes": ["Our DFT code projects the states on free atoms' orbitals, made orthogonal by Löwdin's method, and our own script averages over energy, so counts and shares are approximate.", "A shell's centre is the mean energy of the middle 80% of its filled states, over all its element's atoms, and its marks are the means around their 10% and 90% points. Its count includes its share of the bonds, so a formally empty shell has one too.", "Energies are from the Fermi level, and states are counted down to −17 eV. A shell may have gaps between its marks, so its centre is a mean and needn't be a level. Weight in a distant band can pull a mark far out, and the centre too.", "Densities of states are of both spins, and are converged to about 5%, except beside narrow peaks and in dips. Those at the Fermi level are averaged over about 0.1 eV, so beside a steep edge they take in its tail.", "These states are calculated without spin–orbit coupling, which would split Hf 5d."], "caution": "Some of these results are doubtful; see the notes after them.", "structure": {"cell": {"a": 3.778, "c": 3.17}, "sites": [["Hf", "1a", 0, 0, 0], ["Be", "2d", "1/3", "2/3", 0.5]], "relaxed_in": "r²SCAN", "starting_structure": "a calculated one from the Materials Project"}, "values": {"filled_shells": {"Hf 5d": {"electrons_per_atom": 2.8, "centre_eV": -1.77, "lower_mark_eV": -4.5, "upper_mark_eV": -0.3}}, "states_at_the_fermi_level_per_eV_per_atom": 0.49, "mean_states_per_eV_per_atom_in_ranges_from_the_fermi_level": {"−1.5 to 0 eV": 0.69, "−0.3 to 0 eV": 0.57, "0 to 0.3 eV": 0.44, "0 to 1.5 eV": 0.32}, "shares_at_the_fermi_level_percent": {"Hf 5d": 57, "the rest": 43}, "states_at_the_fermi_level_per_eV_per_atom_of_its_element": {"Hf 5d": 0.85}}, "ground_state": {"method": "r²SCAN", "program": "our DFT code", "energy_above_hull_meV_per_atom": 3, "magnetic_order": "none"}, "notes_on_the_results": {"notes": ["Within 1.5 eV of the Fermi level the density of states, per eV and atom and averaged over about 0.1 eV, is highest (1.06) at −0.85 eV. It stays above half of that from −1.13 to −0.08 eV. Within 1.5 eV of the Fermi level it is lowest (0.25) at +1.35 eV.", "The rest of the states lies in shells that aren't named, such as most elements' outer s, or in no orbital, as between the atoms. At the Fermi level it is so large that the named shells are a poor description. Most metals' empty p shells aren't projected on, so their neighbours' counts and shares take in part of that weight."]}, "run_times": {"this_property": ["Our DFT code, r²SCAN single point with density of states (3 atoms, 11×11×11 k-mesh, 8,400-point k-mesh for the density of states): 8 s on 4 vCPUs (AMD EPYC)."]}}